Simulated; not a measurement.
{"step": "Al(CH3)3* → Al(CH3)2* + CH3*", "covered_by": "Cl*, 6 in the cell, or 6.6 a nm²", "face": "CoAl(110)", "about": "Part of a network of reactions for the thermal atomic layer deposition of CoAl on itself. The slab was cut from the crystal at rev-vdW-DF2's lattice (a = 2.839 Å), and is 6.2 Å thick, with its lowest 50% of atoms held and Al and Co outermost. It's the face that NiAl and RhAl have lowest in rev-vdW-DF2, and its surface energy is 5% above that of CoAl's own lowest, (210), at the middle of the film's range of chemical potentials. In rev-vdW-DF2's tests of this slab with Cl, CO and an adatom, a finer k-mesh than the energies' moved an energy of adsorption by up to 0.02 eV (0.8%), a wider cell (where the site was the same) by 0.006 eV (0.3%), and more held layers by 0.04 eV (1.9%), where the percentages are of those energies' mean size. The clean slab has no moment in rev-vdW-DF2, but r²SCAN+rVV10 has a magnetic state that is 41 meV an atom lower, which isn't used.", "method": "Plane-wave PAW DFT in our DFT code. rev-vdW-DF2 made the structures and vibrations, from starts that learned potentials proposed, and r²SCAN+rVV10, optB88-vdW and RPBE are single points on those structures. optB88-vdW is close kin to rev-vdW-DF2, so their agreement shows little. RPBE has no dispersion, so it binds large fragments too weakly, to the slab and to each other. A star marks what is adsorbed. Energies are electronic, with no zero-point energy unless they say so. PET-MAD ran with D3 dispersion. The slab is Al32Co32, with its lowest 32 atoms held, in a cell of 0.91 nm² by 25 Å, with a dipole correction. Its k-mesh is 2×2 shifted for structures and 3×3 shifted for energies, which are extrapolated from a Gaussian smearing of 0.2 eV. Each energy had a search for lower electronic states. rev-vdW-DF2's also tested for a magnet, and the other methods have spin only where it found one. In a bond or a structure the slab's atoms are marked (s) and the layer's (l), and z is from the slab's highest atom under the layer alone. Atoms count as bonded within 1.22 times the sum of their covalent radii plus 0.1 Å, and hollows of different stacking aren't told apart. Wavenumbers are with the slab held still, so by the reduced mass the stretch of a bond to one of its atoms is too low, by up to about half where that atom is much the lighter. The layer is held still too, so the stretch of a heavy atom's bond to one of its light atoms can be several times too low. The layer's copies are spectators, and whatever the equation names is added to them. Every structure has that same count, which stay whole on the slab but are arranged anew, and its energy is taken against the layer alone, as its own search arranged it, which needn't be the lowest way. What is added can squeeze the spectators into the rest of a small cell, which can cost more than on a wide face at this coverage. Only a metal atom that is added, bare or in a complex, may bond to spectators, and not if one of its ligands is their like. Any other bond to one counts as another species, and so as another step. Whether such a layer would form, or last at a process's temperature, isn't tested here. Each reactant and product is at its lowest found, in a cell of its own with the whole layer. But Al(CH3)3* was sought by landing the free molecule, so a lower form may lie behind a barrier. A path may pass through such a form, and the values still count from the given one.", "the_layer_alone_in_rev-vdW-DF2": {"copies_by_their_bonds": {"Cl to 2 Al and 1 Co": 2, "Cl to 1 Al and 2 Co": 2, "Cl to 1 Al and 1 Co": 2}}, "search": "The learned potential PET-MAD began 18 scans and 40 guesses with the bonds half made, tried tops in 32 further arrangements of the spectators, and refined the lowest. DFT tried 3 of its lowest paths, and a lower one may exist. Moves between sites, of the spectators too, are taken to be faster than the step.", "known_errors": ["Against 15 barriers of small molecules on Ru, Rh, Ir and NiAl, derived from measurements (three are those of functionals that match molecular beams, one of them RPBE), the mean absolute error was 0.41 eV (46% of the mean size) in rev-vdW-DF2, 0.50 (55%) in r²SCAN+rVV10, 0.35 (39%) in optB88-vdW and 0.16 (18%) in RPBE. On average rev-vdW-DF2 put the 7 from the gas 0.56 eV (77%) too low, the 5 splittings on the surface 0.29 eV (31%) too low and the 3 recombinations 0.28 eV (22%) too high. In rev-vdW-DF2, 29 differences between them of over 0.2 eV (0.87 on average) were 58% off, and 86% had the right sign. So rev-vdW-DF2 missed our pass mark (0.2 eV and 25%, with differences under 50% off and 85% right in sign). RPBE met it. Trends between faces are barely tested. No measured case had a halogen, a precursor or a large ligand, or was on Mo or a silicide.", "In all 26 whole reactions that were checked against tabulated enthalpies (of metal halides, carbonyls and RuO₄), all four methods put the way from the gaseous precursor to the film too far uphill, by a mean 1.6 to 1.9 eV a molecule (47% to 57% of the mean size). Their spread doesn't show this error, and how it's shared among the steps is unknown.", "That check is of clean faces. Among spectators only two values were checked, water's binding among O on Ru and CO's barrier to burning among O on Rh (with 0.44 of a layer, against the measured 0.5), and the mean absolute error was 0.18 eV (20% of the mean size) in rev-vdW-DF2, 0.33 (37%) in r²SCAN+rVV10, 0.18 (21%) in optB88-vdW and 0.27 (30%) in RPBE. These are too few for a pass.", "A lower arrangement may exist. A fragment that is no step's reactant has seldom had such a start.", "Of 161 random states and tops on covered faces, a search twice as long from another seed found one lower by over 0.1 eV for 29 (18%), by 1.12 eV at most, and only a higher one for 25. It found one for 1 of the 2 that had none.", "In 14 random cases with no spin in the narrower cells, VASP's r²SCAN+rVV10 gave the saddles' heights over their two ends within 0.008 eV of this program's on average (1.0% of their mean size), and 0.04 eV at worst."], "outcome": "The top is a saddle that was converged on DFT's forces, with a negative curvature along its mode. DFT relaxations from its two sides gave the structures before and after it. Those could stop at 0.05 eV/Å, so either may be a shelf and no true minimum.", "top_above_the_reactants_eV": {"covered": {"rev-vdW-DF2": 0.27, "r²SCAN+rVV10": 0.11, "optB88-vdW": 0.44, "RPBE": 1.13, "range": "1.02 eV, 209% of their mean size (0.33 eV without RPBE)"}, "clean": {"rev-vdW-DF2": 0.06, "r²SCAN+rVV10": 0.08, "optB88-vdW": 0.08, "RPBE": 0.09}}, "top_above_the_free_molecule_eV": {"covered": {"rev-vdW-DF2": -0.22, "r²SCAN+rVV10": -0.42, "optB88-vdW": -0.18, "RPBE": 1.32, "range": "1.74 eV, 325% of their mean size (0.24 eV without RPBE)", "signs": "differ, but only by RPBE's"}, "clean": {"rev-vdW-DF2": -1.27, "r²SCAN+rVV10": -1.62, "optB88-vdW": -1.12, "RPBE": -0.09}}, "top_above_the_products_eV": {"covered": {"rev-vdW-DF2": 0.89, "r²SCAN+rVV10": 0.89, "optB88-vdW": 0.95, "RPBE": 1.25, "range": "0.36 eV, 36% of their mean size (0.06 eV without RPBE)"}, "clean": {"rev-vdW-DF2": 0.65, "r²SCAN+rVV10": 0.57, "optB88-vdW": 0.67, "RPBE": 0.78}}, "reaction_energy_eV": {"covered": {"rev-vdW-DF2": -0.62, "r²SCAN+rVV10": -0.78, "optB88-vdW": -0.51, "RPBE": -0.11, "range": "0.67 eV, 133% of their mean size (0.27 eV without RPBE)", "signs": "agree"}, "clean": {"rev-vdW-DF2": -0.59, "r²SCAN+rVV10": -0.49, "optB88-vdW": -0.59, "RPBE": -0.69}}, "rise_of_the_top_from_the_clean_face_eV": {"rev-vdW-DF2": 1.06, "r²SCAN+rVV10": 1.2, "optB88-vdW": 0.94, "RPBE": 1.41, "range": "0.47 eV, 41% of their mean size (0.26 eV without RPBE)", "signs": "agree"}, "rates": {"about": "By transition-state theory, at kT/h over the highest in free energy of the top and the two sides, with no tunnelling, diffusion or count of equivalent paths. Where two fragments meet, a constant is per site, and is to be multiplied by both coverages. The adsorbate's atoms vibrate harmonically on a rigid slab, with imaginary modes and those under 50 cm⁻¹ raised to that, which understates the entropy of what is loosely bound. They leave out the layer's own vibrations and the entropy of its arrangements.", "°C": [200, 300, 400], "forward": {"rev-vdW-DF2_zero_point_change_to_the_top_eV": 0.04, "rev-vdW-DF2_prefactor_over_the_top_at_300_°C_per_s": "3.8e+10", "log10_rate_constant_per_s": {"rev-vdW-DF2": [7.4, 7.9, 8.2], "r²SCAN+rVV10": [9.1, 9.3, 9.5], "optB88-vdW": [5.5, 6.4, 7.0], "RPBE": [-1.9, 0.3, 1.8], "range": [11.0, 9.0, 7.7], "range_without_RPBE": [3.6, 2.9, 2.5]}}, "backward": {"rev-vdW-DF2_zero_point_change_to_the_top_eV": 0.02, "rev-vdW-DF2_prefactor_over_the_top_at_300_°C_per_s": "3.5e+12", "log10_rate_constant_per_s": {"rev-vdW-DF2": [2.9, 4.6, 5.8], "r²SCAN+rVV10": [2.9, 4.6, 5.8], "optB88-vdW": [2.2, 4.0, 5.3], "RPBE": [-0.9, 1.4, 3.1], "range": [3.8, 3.2, 2.7], "range_without_RPBE": [0.7, 0.6, 0.5]}}, "from_the_gas": {"about": "Of an ideal gas that is trapped at every collision, and then either leaves or takes this step, on 15 sites a nm². It assumes a free way to where the path begins, which may be a ready hole in the layer, so the real chance may be orders of magnitude lower.", "collisions_per_site_and_s_at_10_Pa": [9500.0, 8600.0, 8000.0], "log10_chance_per_collision_if_the_way_in_is_free": {"rev-vdW-DF2": [-4.7, -4.9, -5.0], "r²SCAN+rVV10": [-2.6, -3.1, -3.5], "optB88-vdW": [-5.0, -5.2, -5.2], "RPBE": [-21.1, -18.4, -16.5], "range": [18.5, 15.3, 13.0], "range_without_RPBE": [2.4, 2.1, 1.7]}}}, "in_rev-vdW-DF2": {"apart": {"Al(CH3)3*": "it lies clear of the slab; Al to a spectator's Cl", "Al(CH3)2*": "it lies clear of the slab; Al to a spectator's Cl (×2)", "CH3*": "C to 1 Al and 2 Co; H to 1 Co"}, "along_the_path": {"before": {"eV_against_the_top_on_the_structures_mesh": -0.02, "parting_Al1–C2_Å": 2.19, "bonded": "Al to 2 Al and 1 Co; C to 1 Co"}, "top": {"eV_against_the_top_on_the_structures_mesh": 0.0, "parting_Al1–C2_Å": 2.33, "bonded": "Al to 2 Al and 1 Co; C to 1 Co"}, "after": {"eV_against_the_top_on_the_structures_mesh": -0.19, "parting_Al1–C2_Å": 3.18, "bonded": "Al to 2 Al and 1 Co; C to 1 Co; Al to a spectator's Cl"}}, "at_the_top": {"bonds_to_the_slab_Å": {"Al1–Co(s)": [2.71], "Al1–Al(s)": [2.83, 2.84], "C2–Co(s)": [2.09]}, "own_bonds_Å": {"Al1–C2": 2.33, "Al1–C6": 1.98, "Al1–C10": 1.98}, "bader_charge_e": 0.18, "bader_charges_e": {"Al1": 2.0, "C2": -0.51, "C6": -0.71, "C10": -0.7}, "work_function_eV": {"the_layer_alone": 5.31, "with_it": 4.98}, "moment_of_the_cell_μB": 1.43, "wavenumbers_cm-1": "34 54 91 120 135 141 154 161 189 214 265 304 371 549 585 638 653 657 693 695 702 1163 1180 1209 1389 1391 1396 1402 1418 1444 2870 2923 2928 2933 2949 3003 3009 3042 3049", "to_the_nearest_spectators_Å": ["H9–Cl(l) 2.66", "H4–Cl(l) 2.70", "H8–Cl(l) 2.84"], "structure_Å": "Al1 0.00 0.00 2.27; C2 1.88 -1.36 2.00; H3 1.11 -1.93 2.56; H4 2.76 -2.02 2.12; H5 2.19 -0.47 2.58; C6 0.79 1.57 3.18; H7 0.90 1.25 4.24; H8 0.11 2.43 3.17; H9 1.77 1.90 2.83; C10 -1.22 -1.12 3.34; H11 -0.73 -2.01 3.77; H12 -1.53 -0.47 4.17; H13 -2.14 -1.46 2.84; Al(s) -1.13 -0.99 -0.15; Al(s) 0.59 1.43 -0.10; Co(s) 1.28 -0.89 0.05; Cl(l) 4.15 2.15 1.64; Cl(l) 5.20 -0.91 1.79; Cl(l) -1.23 4.49 1.74"}}, "notes": ["Al(CH3)3* is bound differently on the clean face (Al to 1 Al and 2 Co; C to 1 Co (×2)), so the two faces' values are of unlike states.", "Al(CH3)2* is bound differently on the clean face (Al to 2 Al and 2 Co), so the two faces' values are of unlike states.", "In RPBE the reactant lies above the free molecule at this structure, so barriers and rates from that state mean little there."], "doubts": ["The barrier to getting through the layer from the gas has no estimate here, and may be what limits this step.", "Some of these results are doubtful; see the notes after them."], "notes_on_the_results": {"doubts": ["In rev-vdW-DF2 1 of 4 starts of Al(CH3)3* on the clean face didn't stay as they were. The lowest of those became Al(CH3)2* + CH3*, 0.58 eV below the given state, which may be short-lived.", "On PET-MAD 50 of 112 starts of Al(CH3)3* on the clean face broke up, so it may split as it lands. Its state is only the lowest that stayed whole.", "In rev-vdW-DF2 3 of 5 starts of Al(CH3)2* on the clean face didn't stay as they were. The lowest of those became Al(CH3)* + CH3*, 0.47 eV below the given state, which may be short-lived.", "On a rigid slab the saddle has no imaginary mode, so its lowest one is left out of the rates.", "The top has a moment, but r²SCAN+rVV10 would make the whole slab a magnet. So that method ran without spin, and its energy includes rev-vdW-DF2's change with spin, of -0.03 eV."]}, "run_times": ["a search for a fragment's layers with the learned potential PET-MAD (80 atoms): 1,915 s on 16 vCPUs (AMD EPYC).", "anneals by molecular dynamics, and relaxations with a learned potential, and not DFT (70 atoms): 101 s on one shared H100.", "relaxations with a learned potential, and not DFT (70 atoms): 1 s on one shared H100.", "rev-vdW-DF2 relaxation of a slab in our DFT code, 5 runs (70 atoms): 36 to 83 s each on 16 vCPUs (AMD EPYC).", "rev-vdW-DF2 single point on a slab in our DFT code, with a search for lower electronic states, 5 runs (70 to 83 atoms): 26 to 773 s each on 16 vCPUs (AMD EPYC, Intel Xeon).", "a search for a fragment's poses with the learned potential PET-MAD (77 atoms): 1,484 s on 16 vCPUs (AMD EPYC).", "a search for a step's saddles with the learned potential PET-MAD, 2 runs (77 to 83 atoms): 1,236 to 3,092 s each on 16 vCPUs (AMD EPYC).", "a search for a fragment's poses among spectators with the learned potential PET-MAD (83 atoms): 933 s on 16 vCPUs (Intel Xeon).", "rev-vdW-DF2 search for a saddle and its ends in our DFT code, with the learned potential PET-MAD choosing the steps (83 atoms): 1,574 s on 16 vCPUs (Intel Xeon).", "r²SCAN+rVV10 single point on a slab in our DFT code, with a search for lower electronic states, 2 runs (70 to 83 atoms): 110 to 130 s each on 16 vCPUs (AMD EPYC).", "optB88-vdW single point on a slab in our DFT code, with a search for lower electronic states, 2 runs (70 to 83 atoms): 34 to 431 s each on 16 vCPUs (AMD EPYC).", "RPBE single point on a slab in our DFT code, with a search for lower electronic states, 2 runs (70 to 83 atoms): 25 to 406 s each on 16 vCPUs (AMD EPYC).", "rev-vdW-DF2 force constants of an adsorbate by finite differences in our DFT code, 3 runs (83 atoms): 240 to 663 s each on 16 vCPUs (AMD EPYC, Intel Xeon)."]}